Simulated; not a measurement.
{"formula": "In5Sn3", "space_group": "P4/mmm", "property": "relaxed structure and formation energy", "method": {"name": "r²SCAN", "program": "dft", "known_error": "On alloys and other crystals with few anions or none in our tests, it missed measured formation enthalpies by 0.05 eV per atom and volumes by 1.5% on average. Its competing phases and elements may have used any of our builds. Put on one zero, their energies agreed within 0.13 meV per atom in nine of ten, but about one magnetic run in fifty ended in another state."}, "notes": ["The hull is built from a list of measured and predicted phases of these elements, in the same method. Most of those were relaxed by a learned potential and then loosely by DFT, which in a few left the potential's cell as it was.", "The states at the Fermi level are averaged over about 0.1 eV.", "A label such as In1 counts that element's sites, in the structure's order.", "The formation energy is relative to tetragonal In and grey Sn.", "Our list of phases has no other structure of this formula, so none was compared.", "r²SCAN puts grey tin, the reference for Sn, about 0.1 eV per atom too far below white tin, the metal (against the real difference in Mehl et al., arXiv:2010.07168). So a metal's formation energy can be about 0.1 eV too high for each Sn atom, as our fit to measured intermetallics also finds, with a wide scatter. That changes its energy above the hull only where elemental Sn is a competing phase."], "caution": "Some of these results are doubtful; see the notes after them.", "values": {"formation_energy_eV_per_atom": 0.086, "energy_above_hull_meV_per_atom": 98, "cohesive_energy_eV_per_atom": 2.64, "band_gap_eV": 0.0, "states_at_fermi_level_per_eV_per_atom": 0.46, "unenhanced_sommerfeld_coefficient_mJ_per_K2_per_mol_of_atoms": 1.08, "density_g_per_cm3": 7.21, "volume_Å3_per_atom": 26.77, "magnetic_order": "none", "formation_energy_with_spin_orbit_eV_per_atom": 0.088, "band_gap_with_spin_orbit_eV": 0.0, "states_at_fermi_level_with_spin_orbit_per_eV_per_atom": 0.46, "dimensions_of_bonding": 3, "is_polar": false, "nearest_neighbours_Å": {"In–Sn": 3.3}, "neighbours": {"In1": "8 Sn at 3.32 Å and 4 In at 3.47 Å [cuboctahedron]", "In2": "4 Sn at 3.30 Å and 8 In (4 at 3.32 and 4 at 3.47 Å) [cuboctahedron]", "In3": "4 Sn at 3.31 Å and 8 In (4 at 3.32 and 4 at 3.47 Å) [cuboctahedron]", "Sn1": "8 In at 3.31 Å and 4 Sn at 3.47 Å [cuboctahedron]", "Sn2": "8 In (4 at 3.30 and 4 at 3.32 Å) and 4 Sn at 3.47 Å [cuboctahedron]"}, "lowest_mixture_of_other_formulas": [{"formula": "In", "space_group": "Cmce", "share_of_atoms": 0.625, "formation_energy_eV_per_atom": -0.019, "lies_below_the_elements_reference": true, "structure_is_by_analogy": true}, {"formula": "Sn", "share_of_atoms": 0.375}], "energy_above_that_mixture_meV_per_atom": 98}, "structure": {"cell": {"a": 3.465, "c": 17.833}, "sites": [["In", "1a", 0, 0, 0], ["In", "2g", 0, 0, 0.2496], ["In", "2h", 0.5, 0.5, 0.3756], ["Sn", "1b", 0, 0, 0.5], ["Sn", "2h", 0.5, 0.5, 0.1254]], "relaxed_in": "r²SCAN", "before_relaxation": {"source": "a calculated one from the Alexandria database", "space_group": "P4/mmm", "cell": {"a": 3.651, "c": 16.473}, "sites": [["In", "1a", 0, 0, 0], ["In", "2g", 0, 0, 0.2498], ["In", "2h", 0.5, 0.5, 0.3765], ["Sn", "1b", 0, 0, 0.5], ["Sn", "2h", 0.5, 0.5, 0.1229]]}}, "notes_on_the_results": {"notes": ["DFT reaches this structure both by itself and after a learned potential has taken the relaxation's first steps. No distortion of lower symmetry was looked for, except any that an order of spins or orbitals brings, so the crystal may be unstable against one.", "The values with spin–orbit coupling rest on a further run, with no atom moved. All the others leave it out. The coupling's change in the states at the Fermi level is only rough, above all near a band's edge, since its tetrahedra aren't corrected for the bands' curvature.", "In a separate calculation of its elastic constants at 0 K, a strain lowered the structure's energy, so it came out mechanically unstable. These values are for it undistorted.", "The relaxed crystal is itself among the listed phases, one from Alexandria.", "No lower state came from starting with parallel or opposed spins."]}, "run_times": {"relaxation_and_ground_state": ["The learned potential PET-MAD, first guess at the structure, which DFT may not use (8 atoms): 14 s on 4 vCPUs (Intel Xeon).", "r²SCAN single point, 20 runs: from 5 s (8 atoms, 144 k-points, light settings) to 55 s (16 atoms, 72 k-points, spin-polarised, light settings) on 4 vCPUs, summing to 6.2 min.", "r²SCAN relaxation, 6 runs (8 atoms): from 7 s (64 k-points, 4 steps) to 42 s (392 k-points, 10 steps) on 4 vCPUs, summing to 2.7 min.", "r²SCAN single point with band energies (8 atoms, 256 k-points, bands at 130 k-points): 17 s on 4 vCPUs (Intel Xeon 6975P-C).", "r²SCAN single point with density of states (8 atoms, 98 k-points, 784-point k-mesh for the density of states): 13 s on 4 vCPUs (Intel Xeon 6975P-C).", "r²SCAN+SOC single point with density of states (8 atoms, 98 k-points, 784-point k-mesh for the density of states): 62 s on 4 vCPUs (Intel Xeon Platinum 8488C).", "Together these used 43 vCPU-minutes."]}}